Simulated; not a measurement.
{"formula": "RbAg2YCl6", "space_group": "R3", "property": "effective masses", "method": {"name": "r²SCAN+rVV10 without spin–orbit coupling or phonons, as the bare bands' conductivity masses, averaged over each edge's carriers at 300 K", "program": "The DFT code and BoltzTraP2 26.3.1", "known_error": "In our tests against HSE06 with spin–orbit coupling, r²SCAN's mean masses were 8% off for the electrons of 12 semiconductors and 13% off for the holes of nine, which were mostly too light."}, "notes": ["A carrier's mass is the harmonic mean over directions.", "The distance to the next band is the least at one k-point, among the states within 0.1 eV of the edge.", "Coordinates of k are in the reciprocal axes of the conventional cell.", "The remaining notes are on the crystal's structure and ground state.", "r²SCAN+rVV10 puts Cu's and Ag's filled d levels too high, so such a compound's gap is typically 1 to 2 eV too narrow, and can close."], "values": {"electron_mass_mₑ": 0.44, "electron_masses_by_direction_mₑ": {"in the ab plane": 0.45, "along c": 0.43}, "electron_density_of_states_mass_mₑ": 0.44, "effective_density_of_conduction_states_at_300_K_per_cm3": 7.2e+18, "conduction_bottom_at": "Γ", "distance_to_the_next_conduction_band_eV": 0.99, "hole_mass_mₑ": 1.8, "hole_masses_by_direction_mₑ": {"in the ab plane": 2.1, "along c": 1.3}, "hole_density_of_states_mass_mₑ": 7.2, "effective_density_of_valence_states_at_300_K_per_cm3": 4.9e+20, "valence_top_at": "zone-boundary point k = (0, 0.5, 1)", "distance_to_the_next_valence_band_eV": 0.0}, "structure": {"cell": {"a": 7.002, "c": 19.203}, "sites": [["Rb", "3a", 0, 0, 0], ["Ag", "3a", 0, 0, 0.1974], ["Ag", "3a", 0, 0, 0.7209], ["Y", "3a", 0, 0, 0.529], ["Cl", "9b", 0.0051, 0.3279, 0.4577], ["Cl", "9b", 0.1013, 0.7574, 0.2846]], "relaxed_in": "r²SCAN+rVV10", "starting_structure": "a calculated one from the Alexandria database"}, "ground_state": {"method": "r²SCAN+rVV10", "program": "dft", "energy_above_hull_meV_per_atom": 51, "magnetic_order": "none"}, "run_times": {"this_property": ["r²SCAN+rVV10 single point with band energies, 2 runs (10 atoms, 50 k-points): 20 s (bands at 27 k-points) and 21 s (bands at 40 k-points) on 4 vCPUs (Intel Xeon).", "r²SCAN+rVV10 single point with band energies, 4 runs (10 atoms, 50 k-points): from 17 s (bands at 266 k-points) to 35 s (bands at 320 k-points) on 16 vCPUs, summing to 1.8 min.", "BoltzTraP2, band interpolation and Boltzmann transport (10 atoms, 3 bands, 584 irreducible k-points): 29 s on 4 vCPUs (AMD EPYC).", "Together these used 34 vCPU-minutes."]}}